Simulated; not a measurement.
{"formula": "Sr2RhAu3In4", "space_group": "P-4m2", "property": "Mössbauer parameters", "of": {"nucleus": "197Au"}, "method": {"name": "r²SCAN", "program": "dft", "known_error": "Those of linear gold(I) were 11 to 38% too small, and those of square-planar gold(III) up to 1.9 mm/s off, most of all where the measured one is near zero."}, "notes": ["Spin–orbit coupling is left out, which can move the gradients at and beside Au and In. In our tests it moved some heavy elements' by next to nothing, and Bi's in Bi₂Se₃ by over half.", "The line was fitted to shifts from −1.47 to +2.45 mm/s, so one outside that range may be further off."], "values": {"sites": {"Au1": {"isomer_shift_mm_per_s": null, "quadrupole_splitting_mm_per_s": 1.12, "Vzz_1e21_V_per_m2": 10.6, "asymmetry": 0, "Vzz_axis": "along c"}, "Au2": {"isomer_shift_mm_per_s": null, "quadrupole_splitting_mm_per_s": -0.59, "Vzz_1e21_V_per_m2": -5.53, "asymmetry": 0.2, "Vzz_axis": "along c (towards a neighbouring In)"}}}, "structure": {"cell": {"a": 4.581, "c": 11.539}, "sites": [["Sr", "2g", 0, 0.5, 0.2421], ["Rh", "1a", 0, 0, 0], ["Au", "1b", 0.5, 0.5, 0], ["Au", "2g", 0, 0.5, 0.6425], ["In", "1c", 0.5, 0.5, 0.5], ["In", "1d", 0, 0, 0.5], ["In", "2g", 0, 0.5, 0.8782]], "relaxed_in": "r²SCAN", "starting_structure": "a calculated one from the Alexandria database"}, "ground_state": {"method": "r²SCAN", "program": "dft", "energy_above_hull_meV_per_atom": 68, "magnetic_order": "none"}, "notes_on_the_results": {"notes": ["The parameters are for atoms at rest. Velocities are for the γ ray of 77.3 keV. The splitting has the sign of eQVzz, for the ground level's tabulated quadrupole moment Q of +547 mb (Stone, IAEA, INDC(NDS)-0833, 2021). A site's number counts its element's sites in the structure's order.", "At Au1 the isomer shift comes out as +3.17 mm/s.", "At Au2 the isomer shift comes out as +4.29 mm/s.", "By Löwdin's projections in the DFT code, Au1's d orbitals hold 9.63 electrons, and dxy + dx²−y² − (dxz + dyz)/2 − dz² is −0.01, with z along the axis of Vzz; Au2's d orbitals hold 9.64 electrons, and dxy + dx²−y² − (dxz + dyz)/2 − dz² is 0.00, with z along the axis of Vzz. These counts move charge from anions to cations, so they compare only between sites with like neighbours, and to about 0.03 electron. A positive imbalance makes Vzz more positive, but uneven p orbitals, which aren't counted, often outweigh it.", "The isomer shift is against a source in Pt, from the density at the nucleus by a straight line that is fitted to the measured shifts of 12 sites. It misses those by nearly a fifth of their range, so the shift isn't given as a value."]}, "run_times": {"this_property": ["r²SCAN single point with electric field gradients (10 atoms, 1,620 k-points): 2.8 min on 4 vCPUs (Intel Xeon).", "r²SCAN single point with electric field gradients on a coarser k-mesh as a check (10 atoms, 768 k-points): 96 s on 4 vCPUs (Intel Xeon).", "r²SCAN single point (10 atoms, 384 k-points): 32 s on 4 vCPUs (AMD EPYC).", "Together these used 20 vCPU-minutes."]}}